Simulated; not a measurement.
{"formula": "Bi2O3", "space_group": "P2_1/c", "property": "point defect", "of": {"defect": "N on O's site", "site": ["O", "4e", 0.2217, 0.0466, 0.3434]}, "method": {"name": "r²SCAN supercell at one k-point, searched from several starting structures in PBEsol, relaxed in VASP, given its energies by single points in our DFT code, corrected for its size, and set against HSE06's band edges", "program": "VASP 6.6.1 for the supercells' structures, with our DFT code for their energies, our DFT code for the band edges and the permittivity, and pydefect 0.10.1 for the correction", "known_error": "Twenty-four acceptors' levels were 0.26 eV from measured ones on average, and mostly too deep; formation energies were 0.5 eV off for Schottky and Frenkel pairs, nearly all in halides, and a like calculation of neutral oxygen vacancies was 0.8 eV off. All those tests but the oxygen vacancies' had VASP's energies for the supercells, and not our DFT code's. The cells weren't relaxed again in our DFT code, which would usually change the energies only slightly. A capture's relaxation and emission peak are more sensitive to that."}, "notes": ["N₂ and O₂ are taken as no richer than at 1000 K and 1 bar, and all else is at 0 K.", "The remaining notes are on the crystal's structure and ground state.", "With spin–orbit coupling a gap in r²SCAN is usually too narrow, so it needn't be nearer the real one than the gap without."], "caution": "The crystal's structure or ground state is in some doubt; see the notes after the results.", "values": {"host_band_gap_eV": 3.34, "stable_charges": null, "transition_levels": [{"charges": "+3/-1", "above_valence_band_eV": null, "below_conduction_band_eV": null}], "formation_energy_with_fermi_level_at_valence_band_top_eV": {"+3": null, "+2": null, "+1": null, "0": 3.72, "-1": 4.39}, "formation_energy_with_fermi_level_in_mid_gap_eV": 2.72, "growth_for_these_energies": {"favours_the_defect": "most", "chemical_potentials_from_elements_at_0_K_eV": {"N": -1.03, "O": -2.12}, "in_equilibrium_with": ["elemental Bi", "N₂ gas at 1000 K and 1 bar"]}, "unpaired_electrons": {"+3": null, "-1": 0}, "capture_of_a_carrier": {"charge_before": 0, "captures": "electron", "zero_phonon_line_eV": 2.67, "relaxation_energy_eV": 0.62, "mean_phonon_energy_meV": 43, "huang_rhys_factor": null, "classical_barrier_to_nonradiative_capture_eV": null, "emission_peak_if_radiative_eV": 2.05, "emission_width_at_300_K_eV": 0.47}}, "structure": {"cell": {"a": 9.309, "b": 7.342, "c": 10.114, "beta": 102.54}, "sites": [["Bi", "4e", 0.073, 0.1275, 0.1643], ["Bi", "4e", 0.2103, 0.5943, 0.0732], ["Bi", "4e", 0.2909, 0.1152, 0.9335], ["Bi", "4e", 0.4149, 0.5958, 0.8189], ["O", "4e", 0.0712, 0.1324, 0.825], ["O", "4e", 0.2163, 0.5614, 0.5748], ["O", "4e", 0.2217, 0.0466, 0.3434], ["O", "4e", 0.2683, 0.1966, 0.6136], ["O", "4e", 0.3068, 0.6419, 0.2838], ["O", "4e", 0.4187, 0.6481, 0.0304]], "relaxed_in": "r²SCAN", "starting_structure": "a calculated one from the Materials Project"}, "ground_state": {"method": "r²SCAN", "program": "our DFT code", "energy_above_hull_meV_per_atom": 10, "magnetic_order": "none"}, "notes_on_the_results": {"notes": ["Charges from +3 to −1 were calculated, in a supercell of 80 atoms whose images lie 11.9 Å apart. There, at one mean-value k-point, away from Γ, VASP relaxed 21 defect structures with PBEsol, and then, with r²SCAN, the best at each charge that the defect held. A relaxation stops, often at its first step in the second functional, once it is predicted to gain under 4 meV more in the first or 8 meV in the second, and that gain is counted. One that runs out of steps may have up to 50 meV left. The size correction (after Kumagai and Oba) uses a static permittivity of 22 to 86 by axis. Of three sites it is on the one that is lowest at a charge of −1, by 0.19 and 0.20 eV in PBEsol. Its other charges were started only there, and on another site its levels may differ. Of the six sites that O has, only three were calculated.", "Aligned by the mean electrostatic potential, HSE06's valence-band top lies 0.45 eV below r²SCAN's, and its conduction-band bottom 0.18 eV above r²SCAN's, whose gap is 2.71 eV with the supercell's settings. These values leave out spin–orbit coupling, which narrows the ground state's gap by 0.24 eV. Unless it is said below, a deep level stays put while those edges move, so its depth changes by that edge's shift.", "The formation energies and levels are from single points in our DFT code with r²SCAN, at the same k-point, on the structures that VASP relaxed: the perfect cell's and the defect's at charges of +3, +2, +1, 0 and −1, and also as the trapped hole distorts it. The elements' energies are our DFT code's too, as the chemical potentials are. The structures, the spins, the orbitals that decide which states count and the relaxation that follows a capture are VASP's. So are r²SCAN's own gap and band edges above, and the energy by which the perfect crystal traps a carrier, which therefore compares only roughly with the energies here.", "At a charge of −1, it has 4 Bi at 2.14 to 2.47 Å, where O had 3 Bi at 2.11 to 2.57 Å. At a charge of +3, with two unpaired electrons and 82% of the atoms' spin on one N and one O, it has 1 O at 1.26 Å, where O had 3 Bi at 2.11 to 2.57 Å (of which 3 Bi are now 2.58 to 2.78 Å away), and lies 0.5 Å off the site, and one O atom has moved 1.2 Å towards the defect's site.", "At a charge of +1 it or the atoms near it can rearrange, but the best such structure that was found didn't come out stable: it has 1 O at 1.48 Å and 3 Bi at 2.19 to 2.57 Å, where O had 3 Bi at 2.11 to 2.57 Å, and lies 0.3 Å off the site, and one O atom has moved 1.2 Å towards the defect's site.", "At a charge of 0 the defect can capture an electron from the conduction-band bottom, which frees 2.67 eV. The atoms then move, by 3.8 amu^½ Å in mass-weighted distance, and give 0.62 eV to phonons, so the emission peaks at 2.05 eV. Of that relaxation, 0.25 eV is the correction for the cell's size, mostly for the ions' polarisation beyond it. The motion and its forces are only those within the cell. By the forces that set off that motion, the phonons' mean energy is 43 meV. That makes the band 0.39 eV wide at half its height in the cold, and 0.47 eV at 300 K. The classical barrier to capture and the Huang–Rhys factor are too sensitive to the small forces that were left on the initial structure to be given. Any error in HSE06's gap passes into these energies. This capture is at the level (0/−1), 0.67 eV above the valence-band top and 2.67 eV below the conduction-band bottom. That isn't among the levels above, since the state at a charge of 0 didn't come out stable. In that state, with one unpaired electron and 50% of the atoms' spin on one N, it has 4 Bi at 2.21 to 2.49 Å, where O had 4 Bi at 2.11 to 2.68 Å. Stiff modes rule the phonons' mean energy, so a Huang–Rhys factor made from it would be a lower bound. The electron is taken from its band's edge, though by this method it first traps itself in this crystal, by perhaps 0.28 eV, which would lower the zero-phonon line by as much. In our tests in GaN, this method's emission peaks were 0.15 to 0.9 eV too low.", "No charge more positive than +3 was calculated, though it may reach one, so a level may be missing, and the formation energy too high. Each charge's spin was chosen at a k-point that splits degenerate levels, and in PBEsol unless another came close there, so a higher one may be the true one. Only the nearest neighbours are listed, so longer bonds may be left out. In such a compound of Bi, HSE06's gap may be too wide as well as too narrow, and the levels' depths err with it. The edges' error also passes into the formation energies of charged states, and of those with a shallow or localised carrier.", "With two or more holes, this defect may have a lower structure than the search found, since the atoms around it can then bond or move in more ways than were tried. So the values that this is likeliest to change aren't given, and the others are for the structures that were found.", "The remaining notes are on the crystal's structure and ground state.", "The crystal lies 10 meV per atom above another structure of this formula, a measured one (COD 1526458) in space group P2_1/c too but with its atoms arranged differently.", "The ground state's band edges weren't searched for again with spin–orbit coupling, so its gap with that may be too wide.", "Without spin–orbit coupling, a wide gap in r²SCAN of an oxide of Bi is typically within about 10% of the measured edge of absorption."]}, "run_times": {"this_property": ["Our DFT code, r²SCAN single point, 2 runs (40 atoms): 8 s (18 k-points) and 15 s (60 k-points) on 16 vCPUs (AMD EPYC).", "Our DFT code, HSE06 single point with band energies (40 atoms, 18 k-points, bands at 3 k-points): 5.5 min on 32 vCPUs (AMD EPYC).", "Our DFT code, r²SCAN single point with band energies (40 atoms, 36 k-points, bands at 4 k-points): 13 s on 16 vCPUs (AMD EPYC).", "Our DFT code, r²SCAN DFPT Γ-point phonons, permittivity and Born charges with their ground state (40 atoms, 24 k-points, further k-points of its own for the field's response): 4.1 min on 16 vCPUs (AMD EPYC).", "Our DFT code, r²SCAN DFPT Γ-point phonons with their ground state (40 atoms, 90 k-points): 15 min on 16 vCPUs (AMD EPYC).", "pydefect, finite-size charge corrections, 33 runs: 2 to 4 s each on 4 vCPUs (AMD EPYC), summing to 80 s.", "Our DFT code, r²SCAN single point, 7 runs (80 atoms, 1 k-point): from 35 s (charged cell) to 2.5 min (spin-polarised, charged cell) on 4 vCPUs (Intel Xeon), summing to 9.1 min.", "Our DFT code, r²SCAN single point with band energies (40 atoms, 36 k-points, bands at 12 k-points): 87 s on 4 vCPUs (Intel Xeon).", "Its runs, timed or not, include those on the perfect crystal, and any on an element, but not those behind its hull of competing phases."]}}